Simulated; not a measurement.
{"material": "V₃B₂ on ZnO(10-10)", "family": "contacts to zinc oxide and gallium oxide", "design": {"semiconductor": "ZnO", "face": "(10-10)", "contact": "V3B2"}, "name": "V₃B₂ on ZnO(10-10)", "semiconductor": "ZnO", "semiconductor_face": "(10-10)", "contact": "V3B2", "contact_structure": "relaxed from COD 1510850", "contact_space_group": "P4/mbm", "spin": "none, so any magnetic order is left out", "terminating_element": null, "segregated_element": null, "method": "Periodic cells of alternating semiconductor and contact, each with two interfaces and its own orientation of the contact, which takes the strain. The learned potential PET-MAD chose each cell's endings and arrangement. Our DFT code then relaxed all but the semiconductor's middle in r²SCAN (PAW, 480 eV). A barrier joins r²SCAN's Fermi level to the bulk's HSE06 band edges through the electrostatic potential in that middle, with spin–orbit coupling in the valence edge. It and the interface energy are means of the cell's two interfaces. The interface energy is against the bulk semiconductor and the strained contact, whose strain energy is the learned potential's, at the chemical potentials given, which are in the middle of any range that is left free, and against the pure element for any added atoms. That with no reservoir has each cell at the potentials that favour it least, of those that the two crystals allow. A relaxation has settled once its forces are under 0.12 eV/Å and the next step promises under 0.03 eV, or once they are under 0.35 eV/Å and two steps have gained under 0.03 eV.", "check_against_measurements": {"summary": "This method failed its comparison with measurements on such contacts. Against published electron barriers of 28 contacts on ZnO and β-Ga₂O₃, it was 0.57 eV off (root mean square), and 0.28 eV too low on average. The difference between two contacts was 0.75 eV off, which is worse than the 0.25 eV of predicting none, as it makes barriers vary with the metal far more than measured ones do. Compounds and interface energies are unchecked. That comparison came before the search was made to favour stoichiometric faces, and a rerun of most of its cases was still worse than predicting none. The calculated gaps of ZnO and β-Ga₂O₃ are only 2.50 and 4.19 eV, against a measured 3.35 (as quoted in Allen's thesis, University of Canterbury, 2008) and 4.88 (as quoted by Mock et al., Physical Review B 96, 245205, 2017), so hole barriers are probably too low. So these values are this method's, and aren't known to be a real contact's.", "properties": {}}, "notes": ["with one cell, the barrier is that of the arrangement found, and another search could give a different one", "every interface is clean and at 0 K; the search lets the outer 3 to 4 Å of each crystal mix, which for a reactive metal can take up most or all of the contact, as that may be only 11 Å thick", "the search is short and can miss the lowest arrangement, and the barriers have no image lowering or band bending", "the k-mesh is shifted to leave out the zone's centre, so states at a band's very edge aren't sampled; a negative barrier means that the Fermi level lies in the band, and its size is rough", "VASP supplied the band edges' small steps from the k-mesh to the true extrema, and the spin–orbit shift", "in choosing the cells, any more or less O than a stoichiometric face has was priced at whichever end of the semiconductor's range of chemical potentials favours it least"], "caution": "Some of these results are doubtful; see the notes after them.", "electron_barrier_eV": -0.03, "hole_barrier_eV": 2.53, "hse06_band_gap_eV": 2.5, "interface_energy_J_per_m2": 0.57, "interface_energy_with_no_reservoir_J_per_m2": 2.35, "values_are": "means over the cells", "cells_without_a_result": 0, "barrier_standard_error_eV": 0.27, "barrier_standard_error_is": "from the 0.27 eV by which such a contact's cells usually scatter", "chemical_potentials_against_the_elements_eV": {"Zn": -1.64, "O": -1.64, "V": -0.66, "B": -0.99}, "cells": [{"contact_face": "(100)", "contact_strains_percent": [3.6, -4.7], "area_angstrom2": 33.8, "formula": "B16O39V28Zn36", "electron_barrier_eV": -0.03, "hole_barrier_eV": 2.53, "interface_energy_J_per_m2": 0.57, "rough_electron_barriers_at_the_semiconductors_upper_and_lower_faces_from_the_field_in_its_middle_eV": [-0.1, 0.04], "k_mesh": [6, 6, 1], "largest_force_eV_per_angstrom": 0.082, "relaxation_settled": true, "thickest_mixed_layer_angstrom": 0.4, "contact_atoms": 44, "contact_atoms_over_3.6_angstrom_from_the_semiconductors": 25, "structure_from_the_learned_potential": {"lattice_angstrom": [[3.239, 5.226, 0.0], [-3.239, 5.226, 0.0], [0.396, -1.299, 39.121]], "species": ["V", "V", "B", "B", "V", "V", "B", "B", "V", "V", "O", "V", "V", "Zn", "O", "O", "Zn", "O", "Zn", "Zn", "O", "O", "Zn", "O", "Zn", "O", "Zn", "O", "Zn", "O", "O", "Zn", "Zn", "Zn", "O", "Zn", "O", "Zn", "O", "Zn", "O", "Zn", "O", "Zn", "O", "Zn", "O", "Zn", "O", "Zn", "O", "Zn", "O", "Zn", "O", "Zn", "O", "Zn", "O", "Zn", "O", "Zn", "O", "Zn", "O", "Zn", "Zn", "O", "O", "Zn", "O", "Zn", "O", "Zn", "O", "Zn", "O", "Zn", "O", "O", "Zn", "Zn", "O", "Zn", "O", "V", "O", "V", "O", "V", "V", "B", "B", "V", "V", "B", "B", "V", "V", "V", "V", "B", "B", "V", "V", "B", "B", "V", "V", "V", "V", "B", "B", "V", "V", "B", "B", "V", "V"], "cartesian_positions_angstrom": [[1.634, 7.362, -16.239], [-0.001, 4.748, -16.23], [-2.188, 4.219, -15.884], [-0.627, 6.855, -15.843], [2.332, 5.195, -15.253], [0.789, 2.647, -15.05], [0.469, 6.236, -14.66], [-1.116, 3.563, -14.61], [-0.012, 8.38, -14.276], [-1.702, 5.662, -14.209], [-0.103, 10.237, -13.511], [2.13, 6.744, -13.41], [0.323, 4.701, -13.21], [-1.577, 7.68, -12.298], [-1.209, 5.365, -12.244], [1.373, 5.701, -12.033], [1.088, 8.56, -12.003], [1.614, 3.066, -10.37], [1.639, 5.082, -10.211], [-1.548, 5.314, -10.199], [-1.666, 3.328, -10.146], [0.002, 0.599, -9.38], [-0.037, 2.579, -9.361], [0.071, 5.818, -9.288], [-0.012, 7.786, -9.283], [0.002, 3.2, -7.501], [0.004, 10.438, -7.457], [-0.019, 8.458, -7.463], [0.01, 5.177, -7.406], [-1.619, 5.837, -6.544], [1.631, 5.847, -6.539], [1.615, 7.826, -6.533], [-1.63, 7.815, -6.519], [1.622, 5.228, -4.651], [1.617, 3.247, -4.678], [-1.621, 5.225, -4.65], [-1.619, 3.245, -4.684], [0.0, 2.62, -3.74], [0.0, 0.64, -3.74], [0.0, 7.846, -3.74], [0.0, 5.866, -3.74], [0.0, 0.008, -1.87], [0.0, 8.479, -1.87], [0.0, 5.233, -1.87], [0.0, 3.253, -1.87], [1.619, 2.62, -0.935], [-1.619, 5.866, -0.935], [-1.619, 2.62, -0.935], [1.619, 5.866, -0.935], [-1.619, 5.233, 0.935], [-1.619, 3.253, 0.935], [1.619, 5.233, 0.935], [1.619, 3.253, 0.935], [0.0, 7.846, 1.87], [0.0, 5.866, 1.87], [0.0, 2.62, 1.87], [0.0, 0.64, 1.87], [0.0, 5.233, 3.74], [0.0, 3.253, 3.74], [0.0, 0.008, 3.74], [0.0, 8.479, 3.74], [-1.618, 2.609, 4.641], [1.617, 5.855, 4.686], [1.617, 2.62, 4.655], [-1.617, 5.865, 4.678], [-1.608, 5.213, 6.516], [1.616, 5.198, 6.528], [-1.616, 3.234, 6.53], [1.615, 3.218, 6.561], [0.016, 7.778, 7.403], [0.003, 0.625, 7.445], [-0.019, 2.604, 7.457], [0.005, 5.8, 7.514], [-3.173, 5.168, 9.248], [0.066, 8.418, 9.294], [-0.02, 5.172, 9.378], [-0.066, 3.185, 9.4], [-1.586, 7.848, 10.056], [-1.627, 5.905, 10.226], [1.669, 5.651, 10.3], [1.598, 7.671, 10.322], [2.25, 4.743, 11.943], [1.0, 8.238, 12.085], [-2.232, 6.177, 12.114], [-1.505, 8.052, 12.336], [0.044, 7.198, 13.366], [1.008, 5.504, 13.382], [-1.609, 4.138, 13.484], [-0.483, 2.486, 13.601], [1.16, 3.061, 14.33], [2.789, 5.773, 14.345], [-1.526, 6.195, 14.703], [0.062, 8.846, 14.773], [0.349, 5.252, 15.243], [-1.3, 2.621, 15.356], [2.202, 4.253, 15.949], [0.633, 1.62, 15.97], [-0.414, 7.366, 16.337], [-2.028, 4.766, 16.343], [0.398, 3.46, 17.175], [2.013, 6.068, 17.177], [-0.193, 5.53, 17.527], [1.42, 8.15, 17.557], [-0.474, 9.157, 18.187], [-2.088, 6.543, 18.193], [0.872, 4.939, 18.816], [-0.744, 2.325, 18.822], [-1.342, 4.408, 19.191], [0.276, 7.017, 19.19], [1.087, 3.098, 20.039], [2.708, 5.711, 20.04], [-1.558, 6.245, 20.419], [0.07, 8.856, 20.406], [0.337, 5.234, 21.041], [-1.276, 2.621, 21.037], [2.23, 4.226, 21.67], [0.621, 1.612, 21.714], [-2.031, 4.768, 22.06], [-0.417, 7.371, 22.053]]}, "structure_relaxed_in_r2scan": {"lattice_angstrom": [[3.239, 5.226, 0.0], [-3.239, 5.226, 0.0], [0.358, -1.295, 39.126]], "species": ["V", "V", "B", "B", "V", "V", "B", "B", "V", "V", "O", "V", "V", "Zn", "O", "O", "Zn", "O", "Zn", "Zn", "O", "O", "Zn", "O", "Zn", "O", "Zn", "O", "Zn", "O", "O", "Zn", "Zn", "Zn", "O", "Zn", "O", "Zn", "O", "Zn", "O", "Zn", "O", "Zn", "O", "Zn", "O", "Zn", "O", "Zn", "O", "Zn", "O", "Zn", "O", "Zn", "O", "Zn", "O", "Zn", "O", "Zn", "O", "Zn", "O", "Zn", "Zn", "O", "O", "Zn", "O", "Zn", "O", "Zn", "O", "Zn", "O", "Zn", "O", "O", "Zn", "Zn", "O", "Zn", "O", "V", "O", "V", "O", "V", "V", "B", "B", "V", "V", "B", "B", "V", "V", "V", "V", "B", "B", "V", "V", "B", "B", "V", "V", "V", "V", "B", "B", "V", "V", "B", "B", "V", "V"], "cartesian_positions_angstrom": [[1.652, 7.38, -16.262], [0.018, 4.764, -16.236], [-2.169, 4.23, -15.891], [-0.596, 6.861, -15.854], [2.384, 5.227, -15.298], [0.816, 2.666, -15.072], [0.507, 6.247, -14.672], [-1.092, 3.573, -14.62], [0.014, 8.402, -14.296], [-1.676, 5.675, -14.222], [-0.113, 10.276, -13.55], [2.198, 6.794, -13.424], [0.286, 4.738, -13.165], [-1.579, 7.688, -12.314], [-1.237, 5.478, -12.209], [1.381, 5.746, -12.034], [1.058, 8.517, -11.975], [1.599, 3.082, -10.352], [1.626, 5.093, -10.241], [-1.565, 5.343, -10.226], [-1.687, 3.362, -10.112], [-0.018, 0.614, -9.369], [-0.055, 2.595, -9.379], [0.06, 5.831, -9.279], [-0.032, 7.798, -9.286], [-0.006, 3.204, -7.481], [-0.006, 10.444, -7.481], [-0.031, 8.467, -7.438], [0.003, 5.178, -7.429], [-1.627, 5.837, -6.538], [1.623, 5.85, -6.532], [1.606, 7.829, -6.542], [-1.64, 7.815, -6.522], [1.622, 5.227, -4.666], [1.616, 3.248, -4.663], [-1.621, 5.223, -4.665], [-1.619, 3.245, -4.671], [0.0, 2.62, -3.74], [0.0, 0.64, -3.74], [0.0, 7.846, -3.74], [0.0, 5.866, -3.74], [0.0, 0.008, -1.87], [0.0, 8.479, -1.87], [0.0, 5.233, -1.87], [0.0, 3.253, -1.87], [1.619, 2.62, -0.935], [-1.619, 5.866, -0.935], [-1.619, 2.62, -0.935], [1.619, 5.866, -0.935], [-1.619, 5.233, 0.935], [-1.619, 3.253, 0.935], [1.619, 5.233, 0.935], [1.619, 3.253, 0.935], [0.0, 7.846, 1.87], [0.0, 5.866, 1.87], [0.0, 2.62, 1.87], [0.0, 0.64, 1.87], [0.0, 5.233, 3.74], [0.0, 3.253, 3.74], [0.0, 0.008, 3.74], [0.0, 8.479, 3.74], [-1.617, 2.606, 4.657], [1.618, 5.852, 4.677], [1.617, 2.617, 4.67], [-1.616, 5.863, 4.669], [-1.601, 5.21, 6.525], [1.624, 5.194, 6.537], [-1.611, 3.23, 6.528], [1.619, 3.214, 6.557], [0.02, 7.771, 7.428], [0.01, 0.627, 7.43], [-0.014, 2.603, 7.485], [0.012, 5.795, 7.502], [-3.144, 5.176, 9.259], [0.083, 8.425, 9.282], [-0.008, 5.174, 9.404], [-0.054, 3.186, 9.401], [-1.564, 7.891, 10.122], [-1.609, 5.94, 10.208], [1.692, 5.643, 10.286], [1.614, 7.659, 10.342], [2.308, 4.733, 11.972], [0.983, 8.246, 12.06], [-2.222, 6.187, 12.128], [-1.536, 8.049, 12.297], [0.041, 7.156, 13.339], [0.969, 5.433, 13.382], [-1.616, 4.18, 13.492], [-0.528, 2.503, 13.613], [1.148, 3.083, 14.331], [2.777, 5.771, 14.365], [-1.548, 6.194, 14.689], [0.054, 8.848, 14.775], [0.337, 5.279, 15.271], [-1.276, 2.663, 15.387], [2.197, 4.261, 15.95], [0.628, 1.63, 15.958], [-0.433, 7.387, 16.33], [-2.05, 4.781, 16.358], [0.39, 3.476, 17.174], [2.0, 6.084, 17.171], [-0.208, 5.54, 17.535], [1.404, 8.158, 17.566], [-0.486, 9.176, 18.192], [-2.104, 6.56, 18.187], [0.866, 4.964, 18.817], [-0.753, 2.347, 18.826], [-1.352, 4.426, 19.192], [0.266, 7.035, 19.193], [1.078, 3.117, 20.034], [2.696, 5.731, 20.036], [-1.569, 6.271, 20.41], [0.058, 8.879, 20.404], [0.32, 5.256, 21.038], [-1.291, 2.638, 21.038], [2.209, 4.238, 21.656], [0.61, 1.62, 21.71], [-2.044, 4.786, 22.058], [-0.431, 7.383, 22.046]]}}], "notes_on_the_results": {"notes": ["in cell 1 the two interfaces together hold much more O than the semiconductor's formula gives, as the search could add and remove atoms; a real contact with less O to draw on could have another barrier", "at electron barriers under 0.37 eV the Fermi level is inside r²SCAN's own conduction band, whose electrons may hold the barrier up", "the search could add or remove atoms at the chemical potentials given, as if from a reservoir, and the interface energy includes what that gained; had the two crystals been their only source, with pure elements left over, the same cells would give 2.35 J/m², or less if those elements reacted in turn"]}, "run_times": ["structure search with the learned potential PET-MAD (119 atoms): 1,256 s on 16 vCPUs (AMD EPYC).", "r²SCAN relaxation in our DFT code (119 atoms): 131 s on 16 vCPUs (AMD EPYC).", "r²SCAN single point in our DFT code (119 atoms): 425 s on 16 vCPUs (AMD EPYC)."]}